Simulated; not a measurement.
{"formula": "MgPdAgAl", "space_group": "F-43m", "property": "plasma frequency and Fermi velocity", "method": {"name": "r²SCAN", "program": "The DFT code and BoltzTraP2 26.3.1", "known_error": "In our tests on 28 metals, its plasma frequencies missed the measured ones by 13% in the median and were mostly too high, most of all in the magnets Fe and FeSn, at 1.7 and 2.6 times the measured."}, "notes": ["BoltzTraP2 interpolated the bands from 120 irreducible k-points. The sums over the Fermi surface are at 300 K, without spin–orbit coupling. The plasma frequency is Drude's, unscreened. All electrons are taken to have one mean free path λ, which isn't calculated. Correlations that make electrons heavier are left out."], "values": {"plasma_frequency_eV": 8.23, "rms_fermi_velocity_1e5_m_per_s": 12.1, "resistivity_times_mean_free_path_1e-16_ohm_m2": 8.83}, "structure": {"cell": {"a": 6.317}, "sites": [["Mg", "4a", 0, 0, 0], ["Pd", "4c", 0.25, 0.25, 0.25], ["Ag", "4d", 0.75, 0.75, 0.75], ["Al", "4b", 0.5, 0.5, 0.5]], "relaxed_in": "r²SCAN", "starting_structure": "a calculated one from the Open Quantum Materials Database"}, "ground_state": {"method": "r²SCAN", "program": "dft", "energy_above_hull_meV_per_atom": 72, "magnetic_order": "none"}, "notes_on_the_results": {"notes": ["On their own k-mesh, these sums have 0.28 states per eV and atom at the Fermi level."]}, "run_times": {"this_property": ["r²SCAN single point with band energies, 3 runs (4 atoms, 9×9×9 k-mesh): from 6 s (bands at 56 k-points) to 9 s (bands at 320 k-points) on 4 vCPUs (AMD EPYC), summing to 23 s.", "BoltzTraP2, band interpolation and Boltzmann transport, 2 runs (4 atoms, 3 bands): 10 s (56 irreducible k-points) and 12 s (120 irreducible k-points) on 4 vCPUs (AMD EPYC).", "Together these used 3.0 vCPU-minutes."]}}